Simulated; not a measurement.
{"film": "MoSi2", "face": "tetragonal MoSi₂(110)", "precursor": "MoH2Cp2", "co_reactants": ["SiH3CH3"], "abbreviations": {"CpH": "cyclopentadiene, C5H6", "Cp": "cyclopentadienyl, C5H5"}, "about": "A calculated cycle of thermal atomic layer deposition (ALD), in growth on one face of the film itself, so it says nothing of nucleation on another material. Its values are calculated, and use a measurement only where they say so. The precursor and the process may never have been tried, and volatility wasn't calculated. * marks an adsorbed species, (g) a gas and (s) a solid. Formulas show which atoms are joined, and no multiple bonds.", "caveat": "In rev-vdW-DF2's tests of this slab with Cl, CO and an adatom, a finer k-mesh than the energies' moved an energy of adsorption by up to 0.005 eV (0.2%), a wider cell (where the site was the same) by 0.007 eV (0.3%), and more held layers by 0.04 eV (2.1%), where the percentages are of those energies' mean size. The film is taken to be this form of the crystal, though it may grow in another, or be amorphous.", "series": ["Thermal ALD on tetragonal MoSi₂(110) with SiH3CH3, in which the metal's precursor changes", "Thermal ALD on tetragonal MoSi₂(110) from MoH2Cp2, in which the co-reactant changes", "Thermal ALD from MoH2Cp2 and SiH3CH3, in which the film or its face changes"], "conditions": "MoH2Cp2 at 10 Pa for 2 s, then SiH3CH3 at 100 Pa for 10 s, each followed by 5 s in vacuum.", "method": {"slab": "The slab was cut from the crystal at rev-vdW-DF2's lattice (a = 3.215, c = 7.867 Å), and is 6.8 Å thick, with its lowest 50% of atoms held and Mo and Si outermost. In rev-vdW-DF2 its surface energy is 8% above that of the lowest face that was tried, (112), at chemical potentials midway between those of the film's equilibria with its two neighbouring solids.", "dft": "Plane-wave PAW DFT in our DFT code. Each adsorbed fragment and each step was calculated alone on a slab about 11 to 14 Å wide. Learned potentials proposed poses and paths, and rev-vdW-DF2 gave the structures and the adsorbates' harmonic vibrations. r²SCAN+rVV10, optB88-vdW and RPBE are single points on those. optB88-vdW is close kin to rev-vdW-DF2, so their agreement shows little. RPBE has no dispersion, and can leave a molecule unbound on those structures, which acts as a false barrier to its landing, so its kinetics means little for bulky precursors.", "network": "The steps were listed by rule: the loss of each ligand, the scissions of small fragments, chosen transfers of H and of ligands, and the ways to volatile products. A step outside that list may be faster. A metal complex or silane that any of our cycles doses is taken only in the pose in which it lands, even where a step makes it on the face. Some have a form that is lower by 0.2 to about 2 eV, so such a step can be far too slow. A larger ligand breaks down only by the one or two routes that a rough search with the learned potential PET-MAD found easiest, and takes H in one order. That choice matters: for one Ru precursor, adding other cycles' carbon fragments cut the growth 7 to 600 times, and the precursor's own deposition thousands of times.", "rates": "Harmonic transition-state theory, on the adsorbates' own modes less a saddle's lowest, with those under 50 cm⁻¹ raised to that, and ideal gases with their full entropy. There's no tunnelling, and equivalent paths count once. Diffusion and a molecule's landing in its adsorbed state are assumed to have no barrier. An atom joins or leaves a solid, with no barrier, as a bare adatom. On a flat face a lone one usually lies well above the solid, so the last ligand may leave more easily at a real step or island. A metal atom can also do so with one of the face's O, as at a kink, and in a further run with one halogen. Either can give etching, which may or may not be real. Where DFT's layers of a compound film's own elements, or of Al or Zn, gather into islands, atoms also pass straight between those and the solids, which can speed etching as well as growth, though a step's values are a lone adatom's. Other atoms first have to leave theirs.", "simulation": "Our own mean-field rate equations, with 15 sites a nm² and nothing fitted to measurements, ran from the clean face for up to 100 cycles. Residues can go on building up for thousands, so even a growth that isn't marked as still changing may later fall, or stop. By-products never return, one with a metal, Si or B but no C or H leaves no faster than its vapour pressure in that functional allows (where it isn't also a reactant, and the calculated solids and 100 Pa of O2 can make it up; RPBE's is often many powers of ten above the others', and can give false etching), and the face keeps its structure. In a cycle, residues stay on top and block the face, and a solid that their chemical potentials favour is only noted. The precursor was also run by itself, on the steps that all its cycles on this face share, and once more with its metal's carbides, nitrides, oxides and phosphides free to grow and one atomic layer of the film within reach. Any carbon of its own can also become graphite, with no barrier, in a third such run, and in no other. In those three its own O, and its N except on a nitride, are crowded as its other fragments are. No other solid has a surface of its own, so the model can miss the growth of an oxide that ends a real window. The cycles ended sooner only where they repeated exactly, or were very slow to integrate. Any others are marked as still changing if their deposit varied by over 5% plus 0.005 atoms a nm² in the last 30, unless they swing. A swing's mean can depend on the time steps. The metal and each calculated compound of the film's two elements can grow, with no barrier to nucleation or to mixing, though a bare metal atom reaches a compound only through its pure solid, and one atomic layer of the earlier film can react in each cycle, or in the whole of a reactant's run by itself. Many windows rest on that depth. Si or B that nothing takes up stays adsorbed, so its dose limits itself by assumption. Bare foreign adatoms that are under 1e-20 a site name no solid, unless the face also holds islands of them, or bare carbon chains.", "crowding": "A fragment's binding weakens as in DFT's layers of it, or of one with the same two or more atoms other than H, and steeply beyond the densest, which a small cell can make too sharp for a large ligand. Any other, and NH3, is raised by the layer's spreading pressure times its van der Waals footprint, and if it's volatile by at most its binding. Any attraction in DFT's layers is left out, unless single atoms gather into islands. A gas with a calculated vapour pressure counts as volatile above 1e-4 Pa, a sharp switch that can itself start or stop the growth. Only this cycle's own layers lend their curves, so another cycle on this face may crowd the same fragment differently. A molecule that may lie on top of the layer takes almost no room, so one that evaporates slowly can pile up past a layer. A metal complex's saddle is raised as its reactants are, and any other by the mean of its two sides. There are no hydrogen bonds between unlike species, so NH3 and H2O are hindered too much. In 5678 of our rev-vdW-DF2 calculations of a fragment or a saddle in a layer of another, made after this rule was chosen, the mean rise was 0.52 eV, and 0.80 eV by this rule, whose mean error was 0.50 eV (77% of the rises' mean size). 40% of those layers were of O, CO, Cl or F, and 75% on pure metals. A full layer can jam, since a step's products need their whole size in it, which can give a false lack of growth. Growth can be very sensitive to those sizes: making one residue 7% smaller cut one cycle's a hundredfold, and giving fragments that differ only in H their own sizes, in place of one, moved some onsets by over 200 K, in several functionals alike. The model also assumes that H crowds only H, that bare metal atoms crowd only each other, that a co-reactant's own O, N, halogen, Si, B, Al or Zn species crowd only each other (but for O beside a halide or oxide precursor), and that all the rest crowd each other. In DFT's layers those groups do crowd each other. The assumption stands in for a real layer's defects and for reactions on top of it, so the groups' amounts can add up to more than a real face holds. One further run has a single group. Where a layer was calculated in two cells, and its lone fragment binds more strongly in the wider one than in the narrower, that gain is left out, as is any smaller repulsion."}, "checks_against_measurements": ["This model missed our pass mark against published processes (70% of each outcome right, and temperatures within 50 K, better than guessing their median and 75% in order). So did an earlier version, whose cases guided its changes. It ran at its own doses, on flat faces, and is fitted to no case, but wasn't built blind to any. Growth counted, self-limited or not, at any temperature that the paper tried, unless one foreign solid stayed favoured. The figures are rev-vdW-DF2's. Its new cases are too few for a pass. Of 6 processes that grew the metal, it grew it in 3, but all of those are just old cases with one more dose. In 6 that grew an oxide or a nitride, it grew no metal, but nothing else either. For 7 precursors, its temperatures of decomposition were a mean 219 K from the published ones (42% of the absolute temperature; +162 K with its sign), or 120 K (23%; +40 K) if their carbon can become graphite, against 85 K for guessing their median. Many of the published ones are only upper bounds, and one is disputed. On the old cases, which are no test of the changes, it grew the metal in 19 of the 24 that did (RPBE in 4, and rev-vdW-DF2 in 2 if every adsorbate crowds every other), and wrongly in 3 of the 11 that didn't. It was off by 78 K (16%; +58 K) in 18 lowest reported temperatures of growth, against 47 K for guessing, and by 267 K (50%; +255 K) in 8 of decomposition, or 126 K (24%; +37 K) with graphite, against 86 K. Temperatures outside 50 to 650 °C count as those ends, and without graphite 9 of the 15 precursors didn't decompose below 650 °C. Most of the processes that grew the metal burn the ligands of Ru, Rh or Ir, and none confirms the model's growth from a chloride, or of a silicide or an aluminide.", "The model also missed our pass mark on published processes for Co, Cu, Ni, Pt, W and four nitrides, with no silicide or aluminide among them. They were listed beforehand, but the model was then changed after runs on closely related cycles, and a few weren't calculated. In rev-vdW-DF2 it grew the metal in 13 of 15 that did (7 if every adsorbate crowds every other, and 4 in RPBE), though two of those were only a Cu precursor's own decomposition. The count stayed at 13 until more of nitrogen's steps were added, which made it 14, but that came after these results had been seen, so the gain is no test. It grew the metal in just 2 of 12 more that had been set aside as poorer tests. It grew a conducting nitride in 2 of 10 that did, and only from 450 °C. Of 28 that gave an oxide, another nitride or nothing, it wrongly grew the conductor in 11 (4 with that crowding), and nothing in 14. With O₂ or O₃ as the only co-reactant, all 12 processes of Co, Cu, Ni and W really gave oxides, but it gave the metal in 7. It was off by a mean 122 K (23% of the absolute temperature; +89 K with its sign) in 11 lowest reported temperatures of growth, most of all on the nitrides, against 79 K for guessing their median. In 11 temperatures of decomposition, many only bounds and none on Cu or Ni, it was off by 264 K (51%; +264 K), or 135 K (26%; +84 K) with graphite, against 66 K. Those figures count as 650 °C the 2 that didn't grow below that, and the 7 that didn't decompose (1 with graphite).", "Against the tabulated enthalpies of 26 whole reactions of 12 precursors (halides, carbonyls and RuO₄), for each molecule of precursor, the mean absolute error was 1.57 eV (47% of the mean size) in rev-vdW-DF2, 1.59 (47%) in r²SCAN+rVV10, 1.94 (57%) in optB88-vdW and 1.76 (52%) in RPBE. Every one was too far uphill in every method, so the methods' spread doesn't show this error. VASP repeated three of them in all but RPBE, and was a further 0.05 to 0.36 eV uphill (2% to 13% of the error). In rev-vdW-DF2, 93 differences between them of over 0.3 eV (5.1 on average) were 15% off, and 95% had the right sign. So rev-vdW-DF2 missed our pass mark (0.5 eV and 15%). For 3 that burn two precursors' ligands, the mean absolute error was 5.53 eV (8.9% of the mean size) in rev-vdW-DF2, 4.46 (7.1%) in r²SCAN+rVV10, 5.67 (9.1%) in optB88-vdW and 4.88 (7.8%) in RPBE. So rev-vdW-DF2 missed our pass mark (the same).", "Against 15 barriers of small molecules on Ru, Rh, Ir and NiAl, derived from measurements (three are those of functionals that match molecular beams, one of them RPBE), the mean absolute error was 0.41 eV (46% of the mean size) in rev-vdW-DF2, 0.50 (55%) in r²SCAN+rVV10, 0.35 (39%) in optB88-vdW and 0.16 (18%) in RPBE. On average rev-vdW-DF2 put the 7 from the gas 0.56 eV (77%) too low, the 5 splittings on the surface 0.29 eV (31%) too low and the 3 recombinations 0.28 eV (22%) too high. In rev-vdW-DF2, 29 differences between them of over 0.2 eV (0.87 on average) were 58% off, and 86% had the right sign. So rev-vdW-DF2 missed our pass mark (0.2 eV and 25%, with differences under 50% off and 85% right in sign). RPBE met it. Trends between faces are barely tested. No measured case had a halogen, a precursor or a large ligand, or was on Mo or a silicide.", "Against 9 binding energies of H, O and small molecules on Ru, Rh and Ir, derived from measurements, the mean absolute error was 0.33 eV (29% of the mean size) in rev-vdW-DF2, 0.49 (43%) in r²SCAN+rVV10, 0.33 (29%) in optB88-vdW and 0.29 (25%) in RPBE. In rev-vdW-DF2, all of them were too strong. RPBE's error is mostly that of NH₃ and two alkanes, which it binds too weakly or not at all. In rev-vdW-DF2, 7 differences between them of over 0.2 eV (0.61 on average) were 25% off, and 100% had the right sign. So rev-vdW-DF2 missed our pass mark (0.2 eV and 25%, with differences under 50% off and 85% right in sign). Trends between faces are barely tested. No measured case had a halogen, a precursor or a large ligand, or was on Mo or a compound."], "this_network": {"fragments": 67, "steps": {"with a saddle": 92, "with no saddle on their lowest proposed path": 1, "with an estimated top": 3}, "layers": 12}, "how_steps_are_given": "Each functional's list is the reaction energy and the barrier (electronic, in eV), and log10 of the rate constant per second at 200, 300 and 400 °C. All are for the bare face, and count from reactants that lie apart, so crowding changes them. A rate is the constant times each reactant's coverage, and a landing's is for one site at its dose's pressure. The bonds and the prefactor are rev-vdW-DF2's, and the prefactor goes with the electronic barrier at 300 °C. The lists of fastest steps rank only scissions, chosen transfers and desorption, and not additions or most other reverse steps, which may be faster.", "cycle": {"simulation": "rev-vdW-DF2's at 400 °C", "outcome": "no growth of MoSi2, with solid C favoured", "route": "A closed route for one unit of film, which doesn't run at any useful rate. It's pieced together from the commonest steps in any of that simulation's cycles, with a preference for taking up a co-reactant and for ordinary by-products. It builds more of a large ligand than it takes up, by running that ligand's breakdown backwards. That is unlikely to be real, as the listed steps can make few other large molecules.", "net": {"reaction": "MoH2Cp2(g) + 2 SiH3CH3(g) → MoSi2(s) + 12/5 CpH(g) + 24/5 H2(g)", "electronic energy, and free energy at 200, 300 and 400 °C with each gas at 1 bar, in eV": {"rev-vdW-DF2": [0.31, -2.35, -2.83, -3.31], "r²SCAN+rVV10": [0.7, -1.96, -2.44, -2.92], "optB88-vdW": [0.7, -1.96, -2.44, -2.93], "RPBE": [0.44, -2.22, -2.7, -3.18]}, "agreement": "The functionals agree on the sign at 300 °C, where they differ by up to 0.39 eV, or 15% of its mean size.", "by_other_methods": {"about": "Enthalpy at 298 K, partly from measurement. The gases and the solid's free atoms are in each method, in Gaussians, with rev-vdW-DF2's vibrations. The atoms condense by their elements' measured enthalpies of sublimation (CRC Handbook, 2000), and a compound forms from its elements in rev-vdW-DF2. It has no spin–orbit coupling, whose lowering of a heavy atom would put deposition further downhill. No rate or simulation uses it. Against the tabulated enthalpies of 12 reductions of gaseous halides and oxides by H₂, the mean absolute error was 0.46 eV (20% of the mean size) in ωB97M-V, 0.55 (23%) in ωB97M(2) and 0.35 (15%) in CCSD(T). So ωB97M-V missed our pass mark (0.5 eV and 15%). On the 26 reactions by which the slabs' methods were checked, the mean absolute error was 0.72 eV (21% of the mean size) in ωB97M-V, 0.85 (25%) in ωB97M(2) and 0.32 (9.4%) in CCSD(T). On the 3 that burn ligands, the mean absolute error was 1.68 eV (2.7% of the mean size) in ωB97M-V, 1.68 (2.7%) in ωB97M(2) and 0.32 (2.1%) in CCSD(T) (on the 1 that gave a value). No scored case had Rh or Ir.", "enthalpy_at_25_°C_eV": {"CCSD(T)": -0.29, "ωB97M-V": -0.26, "ωB97M(2)": 0.31}}}, "doses": [{"dose": "MoH2Cp2", "sum": "MoH2Cp2(g) + 2/5 cyclo[CCCHCHCH]* + 22/5 Si* → MoSi2(s) + 12/5 cyclo[CH(Si)CHCHCHCH]* + 3/5 H2(g)", "steps": [{"step": "MoH2Cp2(g) → MoH2Cp2*", "rev-vdW-DF2": [-2.82, 0.0, 3.7, 3.7, 3.7], "r²SCAN+rVV10": [-2.84, 0.0, 3.7, 3.7, 3.7], "optB88-vdW": [-2.83, 0.0, 3.7, 3.7, 3.7], "RPBE": [-0.8, 0.0, 3.7, 3.7, 3.7]}, {"step": "MoH2Cp2* → MoH2(Cp)* + (Cp)*", "rev-vdW-DF2": [-0.28, 0.35, 9.3, 10.0, 10.4], "r²SCAN+rVV10": [-0.41, 0.33, 9.6, 10.2, 10.6], "optB88-vdW": [-0.13, 0.31, 9.7, 10.3, 10.7], "RPBE": [-0.17, 0.21, 10.8, 11.2, 11.4], "bonds_at_the_saddle": "Mo–C 2.99 Å", "log10_prefactor": 13.0}, {"step": "MoH2(Cp)* → MoH(Cp)* + H*", "rev-vdW-DF2": [-0.13, 0.37, 9.6, 10.2, 10.7], "r²SCAN+rVV10": [-0.1, 0.36, 9.6, 10.3, 10.7], "optB88-vdW": [-0.17, 0.38, 9.4, 10.1, 10.6], "RPBE": [-0.13, 0.36, 9.7, 10.3, 10.7], "bonds_at_the_saddle": "Mo–H 2.97 Å", "log10_prefactor": 13.4}, {"step": "MoH(Cp)* → Mo(Cp)* + H*", "rev-vdW-DF2": [0.81, 0.81, 5.9, 7.5, 8.6], "r²SCAN+rVV10": [0.91, 0.91, 4.9, 6.6, 7.9], "optB88-vdW": [0.74, 0.74, 6.6, 8.0, 8.9], "RPBE": [0.62, 0.62, 7.6, 8.8, 9.6], "bonds_at_the_saddle": "Mo–H 2.71 Å", "log10_prefactor": 14.6}, {"step": "Mo(Cp)* → Mo(cyclo[CCHCHCHCH])* + H*", "rev-vdW-DF2": [0.33, 0.77, 5.2, 6.4, 7.2], "r²SCAN+rVV10": [0.4, 0.84, 4.5, 5.8, 6.7], "optB88-vdW": [0.39, 0.9, 3.8, 5.2, 6.2], "RPBE": [0.61, 1.07, 2.1, 3.8, 5.0], "bonds_at_the_saddle": "C–H 1.69 Å", "log10_prefactor": 13.2}, {"step": "Mo(cyclo[CCHCHCHCH])* → Mo* + cyclo[CCHCHCHCH]*", "note": "Its top is the highest of several saddles.", "rev-vdW-DF2": [1.36, 1.9, -7.9, -4.4, -1.9], "r²SCAN+rVV10": [1.53, 2.16, -10.7, -6.7, -3.9], "optB88-vdW": [1.37, 1.92, -8.1, -4.5, -2.0], "RPBE": [1.66, 2.28, -11.9, -7.7, -4.7], "bonds_at_the_saddle": "Mo–C 2.91 Å", "log10_prefactor": 12.3}, {"step": "cyclo[CCCHCHCH]* + H* → cyclo[CCHCHCHCH]*", "times": "2/5", "rev-vdW-DF2": [0.57, 1.13, 2.1, 4.1, 5.6], "r²SCAN+rVV10": [0.64, 1.19, 1.5, 3.6, 5.2], "optB88-vdW": [0.56, 1.1, 2.3, 4.3, 5.8], "RPBE": [0.45, 0.94, 4.1, 5.8, 7.0], "bonds_at_the_saddle": "C–H 1.66 Å", "log10_prefactor": 14.1}, {"step": "2 H* → H2*", "times": "3/5", "rev-vdW-DF2": [-0.14, 0.15, 11.0, 11.3, 11.5], "r²SCAN+rVV10": [-0.21, 0.1, 11.5, 11.7, 11.8], "optB88-vdW": [-0.1, 0.22, 10.3, 10.7, 11.0], "RPBE": [-0.2, 0.11, 11.4, 11.6, 11.8], "bonds_at_the_saddle": "H–H 1.38 Å", "log10_prefactor": 12.6}, {"step": "H2* → H2(g)", "times": "3/5", "rev-vdW-DF2": [0.61, 0.61, 8.6, 9.6, 10.3], "r²SCAN+rVV10": [0.69, 0.69, 7.7, 8.9, 9.7], "optB88-vdW": [0.55, 0.55, 9.3, 10.1, 10.7], "RPBE": [0.38, 0.38, 11.1, 11.6, 12.0], "log10_prefactor": 15.0}, {"step": "Mo* → Mo(s)", "reaction_energy_eV": {"rev-vdW-DF2": -1.89, "r²SCAN+rVV10": -2.04, "optB88-vdW": -1.8, "RPBE": -1.8}}, {"step": "5/3 Mo(s) + Si* → 1/3 Mo5Si3(s)", "times": "3/5", "reaction_energy_eV": {"rev-vdW-DF2": -0.68, "r²SCAN+rVV10": -0.79, "optB88-vdW": -0.56, "RPBE": -0.77}}, {"step": "1/7 Mo5Si3(s) + Si* → 5/7 MoSi2(s)", "times": "7/5", "reaction_energy_eV": {"rev-vdW-DF2": -0.23, "r²SCAN+rVV10": -0.28, "optB88-vdW": -0.11, "RPBE": -0.3}}, {"step": "Mo(Cp)* + cyclo[CCHCHCHCH]* → Mo(cyclo[CCHCHCHCH])(Cp)*", "times": "7/5", "rev-vdW-DF2": [-0.27, 0.55, 7.7, 8.6, 9.2], "r²SCAN+rVV10": [-0.25, 0.55, 7.7, 8.6, 9.2], "optB88-vdW": [-0.21, 0.6, 7.2, 8.2, 8.9], "RPBE": [-0.11, 0.74, 5.7, 6.9, 7.8], "bonds_at_the_saddle": "Mo–C 2.90 Å", "log10_prefactor": 13.4}, {"step": "Mo(cyclo[CCHCHCHCH])(Cp)* + H* → MoCp2*", "times": "7/5", "rev-vdW-DF2": [0.26, 0.64, 6.2, 7.3, 8.1], "r²SCAN+rVV10": [0.21, 0.6, 6.6, 7.6, 8.4], "optB88-vdW": [0.2, 0.6, 6.6, 7.7, 8.4], "RPBE": [0.03, 0.47, 7.9, 8.8, 9.3], "bonds_at_the_saddle": "C–H 1.61 Å", "log10_prefactor": 12.9}, {"step": "MoCp2* → Mo(Cp)* + (Cp)*", "times": "7/5", "rev-vdW-DF2": [0.05, 0.67, 6.2, 7.5, 8.4], "r²SCAN+rVV10": [0.05, 0.72, 5.7, 7.1, 8.1], "optB88-vdW": [0.05, 0.62, 6.8, 8.0, 8.8], "RPBE": [0.07, 0.77, 5.1, 6.6, 7.6], "bonds_at_the_saddle": "Mo–C 3.08 Å", "log10_prefactor": 13.4}, {"step": "(Cp)* + Si* → cyclo[CH(Si)CHCHCHCH]*", "times": "12/5", "rev-vdW-DF2": [0.37, 0.7, 6.9, 8.2, 9.2], "r²SCAN+rVV10": [0.37, 0.83, 5.5, 7.1, 8.2], "optB88-vdW": [0.29, 0.61, 7.9, 9.1, 9.9], "RPBE": [0.03, 0.46, 9.5, 10.4, 11.0], "bonds_at_the_saddle": "Si–C 2.51 Å", "log10_prefactor": 14.4}]}, {"dose": "SiH3CH3", "sum": "12/5 cyclo[CH(Si)CHCHCHCH]* + 2 SiH3CH3(g) → 12/5 CpH(g) + 2/5 cyclo[CCCHCHCH]* + 21/5 H2(g) + 22/5 Si*", "steps": [{"step": "cyclo[CH(Si)CHCHCHCH]* → (Cp)* + Si*", "times": "12/5", "rev-vdW-DF2": [-0.37, 0.33, 9.8, 10.4, 10.8], "r²SCAN+rVV10": [-0.37, 0.47, 8.4, 9.2, 9.8], "optB88-vdW": [-0.29, 0.32, 10.0, 10.6, 11.0], "RPBE": [-0.03, 0.42, 8.8, 9.6, 10.1], "bonds_at_the_saddle": "Si–C 2.51 Å", "log10_prefactor": 13.3}, {"step": "SiH3CH3(g) → SiH3CH3*", "times": "2", "rev-vdW-DF2": [-1.36, 0.0, 5.1, 5.0, 5.0], "r²SCAN+rVV10": [-1.48, 0.0, 5.1, 5.0, 5.0], "optB88-vdW": [-1.22, 0.0, 5.1, 5.0, 5.0], "RPBE": [-0.53, 0.0, 5.1, 5.0, 5.0]}, {"step": "SiH3CH3* → SiH2CH3* + H*", "times": "2", "rev-vdW-DF2": [0.03, 0.03, 12.7, 12.7, 12.8], "r²SCAN+rVV10": [0.13, 0.13, 11.6, 12.0, 12.3], "optB88-vdW": [-0.03, 0.01, 12.7, 12.7, 12.8], "RPBE": [-0.01, 0.02, 12.6, 12.7, 12.7], "bonds_at_the_saddle": "Si–H 2.31 Å", "log10_prefactor": 13.0}, {"step": "SiH2CH3* → SiHCH3* + H*", "times": "2", "rev-vdW-DF2": [-0.3, 0.24, 11.0, 11.4, 11.6], "r²SCAN+rVV10": [-0.38, 0.2, 11.4, 11.7, 11.9], "optB88-vdW": [-0.24, 0.28, 10.5, 11.0, 11.3], "RPBE": [-0.26, 0.29, 10.5, 10.9, 11.3], "bonds_at_the_saddle": "Si–H 2.77 Å", "log10_prefactor": 13.5}, {"step": "SiHCH3* → SiCH3* + H*", "times": "2", "note": "Its lowest proposed path had no saddle. Any further barrier is the height of a pose on that path over the lowest one.", "rev-vdW-DF2": [0.13, 0.13, 13.0, 13.1, 13.1], "r²SCAN+rVV10": [0.18, 0.18, 12.5, 12.9, 13.1], "optB88-vdW": [0.12, 0.12, 13.0, 13.1, 13.1], "RPBE": [0.14, 0.14, 12.9, 13.1, 13.1], "log10_prefactor": 14.3}, {"step": "SiCH3* → CH3* + Si*", "times": "2", "rev-vdW-DF2": [0.42, 1.05, 1.3, 3.2, 4.5], "r²SCAN+rVV10": [0.52, 1.22, -0.6, 1.7, 3.2], "optB88-vdW": [0.42, 1.06, 1.2, 3.1, 4.5], "RPBE": [0.72, 1.28, -1.1, 1.2, 2.8], "bonds_at_the_saddle": "C–Si 2.33 Å", "log10_prefactor": 12.4}, {"step": "CH3* → CH2* + H*", "times": "2", "rev-vdW-DF2": [-0.06, 0.48, 9.0, 9.7, 10.2], "r²SCAN+rVV10": [-0.09, 0.56, 8.1, 9.0, 9.6], "optB88-vdW": [-0.01, 0.51, 8.7, 9.5, 10.0], "RPBE": [0.07, 0.54, 8.3, 9.2, 9.8], "bonds_at_the_saddle": "C–H 1.72 Å", "log10_prefactor": 13.9}, {"step": "CH2* → CH* + H*", "times": "2", "rev-vdW-DF2": [-0.51, 0.17, 12.0, 12.2, 12.4], "r²SCAN+rVV10": [-0.59, 0.2, 11.7, 12.0, 12.2], "optB88-vdW": [-0.54, 0.18, 11.9, 12.2, 12.3], "RPBE": [-0.41, 0.2, 11.7, 12.0, 12.2], "bonds_at_the_saddle": "C–H 1.58 Å", "log10_prefactor": 13.8}, {"step": "CH* → C* + H*", "times": "6/5", "rev-vdW-DF2": [0.88, 1.65, -2.7, 0.1, 2.1], "r²SCAN+rVV10": [0.98, 1.81, -4.5, -1.3, 0.9], "optB88-vdW": [0.86, 1.67, -3.0, -0.1, 1.9], "RPBE": [0.94, 1.73, -3.6, -0.6, 1.5], "bonds_at_the_saddle": "C–H 1.73 Å", "log10_prefactor": 14.6}, {"step": "(Cp)* + H* → CpH*", "times": "12/5", "rev-vdW-DF2": [-0.39, 0.72, 5.4, 6.8, 7.7], "r²SCAN+rVV10": [-0.48, 0.77, 4.9, 6.3, 7.4], "optB88-vdW": [-0.4, 0.69, 5.7, 7.0, 8.0], "RPBE": [-0.49, 0.52, 7.5, 8.5, 9.2], "bonds_at_the_saddle": "C–H 1.63 Å", "log10_prefactor": 13.1}, {"step": "CpH* → CpH(g)", "times": "12/5", "rev-vdW-DF2": [1.79, 1.79, 0.1, 3.3, 5.5], "r²SCAN+rVV10": [1.93, 1.93, -1.4, 2.1, 4.5], "optB88-vdW": [1.69, 1.69, 1.1, 4.1, 6.2], "RPBE": [0.44, 0.44, 13.0, 13.1, 13.1], "log10_prefactor": 19.0}, {"step": "CH* + C* → CHC*", "times": "2/5", "rev-vdW-DF2": [0.96, 2.12, -9.2, -5.3, -2.6], "r²SCAN+rVV10": [1.22, 2.31, -11.3, -7.0, -4.0], "optB88-vdW": [1.05, 2.2, -10.1, -6.0, -3.2], "RPBE": [0.81, 2.05, -8.5, -4.7, -2.1], "bonds_at_the_saddle": "C–C 1.96 Å", "log10_prefactor": 13.3}, {"step": "CHC* + CH* → CHCHC*", "times": "2/5", "rev-vdW-DF2": [-0.25, 1.76, -5.8, -2.6, -0.3], "r²SCAN+rVV10": [-0.15, 2.03, -8.8, -5.0, -2.3], "optB88-vdW": [-0.31, 1.72, -5.5, -2.3, 0.0], "RPBE": [-0.25, 1.77, -5.9, -2.6, -0.3], "bonds_at_the_saddle": "C–C 1.97 Å", "log10_prefactor": 12.9}, {"step": "CHCHC* + C* → CCHCHC*", "times": "2/5", "rev-vdW-DF2": [-0.03, 1.97, -7.8, -4.1, -1.5], "r²SCAN+rVV10": [0.02, 2.24, -10.6, -6.5, -3.6], "optB88-vdW": [0.02, 1.89, -6.8, -3.3, -0.9], "RPBE": [0.03, 1.94, -7.4, -3.8, -1.3], "bonds_at_the_saddle": "C–C 1.96 Å", "log10_prefactor": 13.2}, {"step": "CCHCHC* + H* → CHCHCHC*", "times": "2/5", "rev-vdW-DF2": [-0.03, 0.74, 4.9, 6.2, 7.2], "r²SCAN+rVV10": [0.01, 0.82, 4.1, 5.6, 6.6], "optB88-vdW": [-0.05, 0.79, 4.4, 5.8, 6.8], "RPBE": [-0.23, 0.74, 4.9, 6.3, 7.2], "bonds_at_the_saddle": "C–H 1.48 Å", "log10_prefactor": 12.8}, {"step": "CHCHCHC* + C* → CCHCHCHC*", "times": "2/5", "rev-vdW-DF2": [-0.06, 1.09, 1.9, 3.9, 5.3], "r²SCAN+rVV10": [0.1, 1.28, -0.1, 2.2, 3.9], "optB88-vdW": [-0.07, 1.05, 2.3, 4.2, 5.6], "RPBE": [-0.25, 0.88, 4.1, 5.7, 6.8], "bonds_at_the_saddle": "C–C 2.25 Å", "log10_prefactor": 13.4}, {"step": "CCHCHCHC* → cyclo[CCCHCHCH]*", "times": "2/5", "rev-vdW-DF2": [-0.48, 1.5, -1.7, 1.0, 3.0], "r²SCAN+rVV10": [-0.44, 1.7, -4.0, -0.8, 1.4], "optB88-vdW": [-0.4, 1.47, -1.4, 1.3, 3.2], "RPBE": [-0.42, 1.19, 1.5, 3.7, 5.3], "bonds_at_the_saddle": "C–C 1.95 Å", "log10_prefactor": 14.2}, {"step": "2 H* → H2*", "times": "21/5", "values": "as above"}, {"step": "H2* → H2(g)", "times": "21/5", "values": "as above"}]}]}, "competing_reactions": {"fastest_steps_of_each_reactant_and_ligand": {"MoH2Cp2*": [{"step": "MoH2Cp2* → MoHCp2* + H*", "rev-vdW-DF2": [0.33, 0.34, 9.7, 10.3, 10.7], "r²SCAN+rVV10": [0.35, 0.37, 9.3, 10.0, 10.5], "optB88-vdW": [0.32, 0.34, 9.7, 10.3, 10.7], "RPBE": [0.31, 0.33, 9.7, 10.3, 10.7], "bonds_at_the_saddle": "Mo–H 2.90 Å", "log10_prefactor": 13.3}, {"step": "MoH2Cp2* → MoH2(cyclo[CCHCHCHCH])(Cp)* + H*", "rev-vdW-DF2": [-0.8, 0.43, 9.7, 10.2, 10.6], "r²SCAN+rVV10": [-0.79, 0.52, 8.7, 9.4, 9.9], "optB88-vdW": [-0.66, 0.53, 8.5, 9.3, 9.8], "RPBE": [-0.66, 0.61, 7.7, 8.6, 9.2], "bonds_at_the_saddle": "C–H 1.53 Å", "log10_prefactor": 14.0}, {"step": "MoH2Cp2* → MoH2(Cp)* + (Cp)*", "values": "as above"}, {"step": "MoH2Cp2* → MoH2Cp2(g)", "rev-vdW-DF2": [2.82, 2.82, -12.8, -7.5, -3.9], "r²SCAN+rVV10": [2.84, 2.84, -13.0, -7.7, -4.0], "optB88-vdW": [2.83, 2.83, -12.9, -7.6, -4.0], "RPBE": [0.8, 0.8, 8.8, 10.3, 11.3], "log10_prefactor": 17.3}], "SiH3CH3*": [{"step": "SiH3CH3* → SiH2CH3* + H*", "values": "as above"}, {"step": "SiH3CH3* → SiH3CH3(g)", "rev-vdW-DF2": [1.36, 1.36, 1.5, 4.0, 5.7], "r²SCAN+rVV10": [1.48, 1.48, 0.3, 3.0, 4.9], "optB88-vdW": [1.22, 1.22, 3.0, 5.3, 6.8], "RPBE": [0.53, 0.53, 10.3, 11.3, 12.0], "log10_prefactor": 16.0}, {"step": "SiH3CH3* → SiH3* + CH3*", "rev-vdW-DF2": [0.5, 1.11, -0.1, 2.0, 3.5], "r²SCAN+rVV10": [0.61, 1.2, -1.1, 1.2, 2.8], "optB88-vdW": [0.45, 1.12, -0.2, 1.9, 3.4], "RPBE": [0.59, 1.21, -1.1, 1.2, 2.7], "bonds_at_the_saddle": "C–Si 2.30 Å", "log10_prefactor": 11.8}], "(Cp)*": [{"step": "(Cp)* → cyclo[CCHCHCHCH]* + H*", "rev-vdW-DF2": [-0.03, 0.89, 6.3, 7.7, 8.7], "r²SCAN+rVV10": [-0.01, 0.97, 5.5, 7.0, 8.1], "optB88-vdW": [-0.03, 0.95, 5.7, 7.2, 8.3], "RPBE": [0.02, 0.93, 5.9, 7.4, 8.4], "bonds_at_the_saddle": "C–H 1.75 Å", "log10_prefactor": 15.6}]}, "the_precursor_alone": {"about": "One dose and purge of the precursor on the clean face at 400 °C, in rev-vdW-DF2's simulation.", "gases_given_off_less_taken_up_per_nm2": {"H2(g)": 5.6, "MoH2Cp2(g)": -2.3}, "left_on_each_nm2": {"Mo(cyclo[CCHCHCHCH])*": 2.1, "cyclo[CCCHCHCH]*": 1.9, "Si*": 0.91, "cyclo[CH(Si)CHCHCHCH]*": 0.29, "CCHCHC*": 0.22, "C2*": 0.074}, "one_of_its_routes": "MoH2Cp2(g) → Mo(cyclo[CCHCHCHCH])* + cyclo[CCCHCHCH]* + 5/2 H2(g)", "steps": [{"step": "MoH2Cp2(g) → MoH2Cp2*", "values": "as above"}, {"step": "MoH2Cp2* → MoH2(cyclo[CCHCHCHCH])(Cp)* + H*", "values": "as above"}, {"step": "MoH2(cyclo[CCHCHCHCH])(Cp)* → MoH2(Cp)* + cyclo[CCHCHCHCH]*", "rev-vdW-DF2": [0.48, 1.71, -4.2, -1.1, 1.1], "r²SCAN+rVV10": [0.37, 1.75, -4.6, -1.4, 0.8], "optB88-vdW": [0.51, 1.59, -3.0, -0.1, 2.0], "RPBE": [0.51, 1.54, -2.4, 0.4, 2.4], "bonds_at_the_saddle": "Mo–C 3.23 Å", "log10_prefactor": 13.9}, {"step": "MoH2(Cp)* → MoH(Cp)* + H*", "values": "as above"}, {"step": "MoH(Cp)* → Mo(Cp)* + H*", "values": "as above"}, {"step": "Mo(Cp)* → Mo(cyclo[CCHCHCHCH])* + H*", "values": "as above"}, {"step": "cyclo[CCHCHCHCH]* → cyclo[CCCHCHCH]* + H*", "rev-vdW-DF2": [-0.57, 0.56, 9.8, 10.5, 11.1], "r²SCAN+rVV10": [-0.64, 0.55, 9.9, 10.6, 11.2], "optB88-vdW": [-0.56, 0.55, 9.9, 10.7, 11.2], "RPBE": [-0.45, 0.48, 10.6, 11.2, 11.7], "bonds_at_the_saddle": "C–H 1.66 Å", "log10_prefactor": 15.5}, {"step": "2 H* → H2*", "times": "5/2", "values": "as above"}, {"step": "H2* → H2(g)", "times": "5/2", "values": "as above"}]}, "by_thermodynamics": {"about": "Each reactant's most favourable overall reaction by itself or with the film, whatever its rate, among the calculated solids and this network's gases, by rev-vdW-DF2's free energy at 300 °C.", "MoH2Cp2": {"reaction": "2 MoSi2(s) + MoH2Cp2(g) → 3 MoC(s) + 4 SiC(s) + 3 CH4(g)", "electronic energy, and free energy at 200, 300 and 400 °C with each gas at 1 bar, in eV": {"rev-vdW-DF2": [-5.44, -6.57, -6.76, -6.95], "r²SCAN+rVV10": [-5.77, -6.89, -7.08, -7.28], "optB88-vdW": [-6.06, -7.18, -7.37, -7.57], "RPBE": [-3.39, -4.51, -4.71, -4.9]}, "agreement": "The functionals agree on the sign at 300 °C, where they differ by up to 2.66 eV, or 41% of its mean size."}, "SiH3CH3": {"reaction": "SiH3CH3(g) → SiC(s) + 3 H2(g)", "electronic energy, and free energy at 200, 300 and 400 °C with each gas at 1 bar, in eV": {"rev-vdW-DF2": [-0.01, -1.2, -1.38, -1.57], "r²SCAN+rVV10": [0.08, -1.11, -1.29, -1.48], "optB88-vdW": [0.03, -1.17, -1.35, -1.53], "RPBE": [0.6, -0.59, -0.77, -0.96]}, "agreement": "The functionals agree on the sign at 300 °C, where they differ by up to 0.61 eV, or 51% of its mean size."}}, "decomposition_in_the_gas": {"method": "Single points in Gaussian bases in our DFT code, on PBE0-D3(BJ) structures, for the single steps that a search with the learned potential OrbMol-v2 found likeliest. Saddles have transition-state theory's rates, and bonds that break without one a ceiling, from rejoining at every collision. The rates are for 10 Pa of the vapour in 100 Pa of N2, and are forward ones alone, so less is lost where the products rejoin. Surfaces, chains and routes of several steps aren't counted, and can be far faster. Against 5 measured rates of silanes' and aluminium alkyls' eliminations at high pressure, the rates were off by a mean factor of 18.1 in ωB97M-V, 19.8 in PBE0-D3(BJ) and 86.0 in r²SCAN-D4. As free-energy barriers, in ωB97M-V, 8 differences between them of over 0.2 eV (0.68 on average) were 29% off, and 100% had the right sign. So ωB97M-V missed our pass mark (tenfold, with differences under 50% off and 85% right in sign). No transition metal's rate was checked, nor the slowing at low pressure. These rates aren't in the simulation.", "MoH2Cp2": {"fastest_at_400_°C": "MoH2Cp2 → MoCp2 + H2", "doubts": ["Some of these results are doubtful; see the notes after them."], "log10 of a ceiling on the calculated channels' forward rate per second at 200, 300 and 400 °C": {"ωB97M-V": [-1.3, 1.6, 3.7], "PBE0-D3(BJ)": [-1.9, 1.2, 3.3], "r²SCAN-D4": [-2.4, 0.8, 3.0], "ωB97M(2)": [-4.0, -0.6, 1.8]}, "notes_on_the_results": {"doubts": ["The fastest channel, MoH2Cp2 → MoCp2 + H2, needs a change of spin, so its real rate may be lower by many powers of ten.", "CCSD(T)'s barrier of MoH2Cp2 → MoCp2 + H2 isn't given, as its restricted orbitals can't hold opposed spins."]}}, "SiH3CH3": {"fastest_at_400_°C": "SiH3CH3 → SiHCH3 + H2", "doubts": ["This molecule is one of the check's. At 915 °C and high pressure, ωB97M-V's rate for single molecules is 1.8 times too slow."], "log10 of the calculated channels' forward rate per second at 200, 300 and 400 °C": {"ωB97M-V": [-14.1, -9.2, -5.7], "PBE0-D3(BJ)": [-12.9, -8.2, -4.9], "r²SCAN-D4": [-12.6, -7.9, -4.7], "ωB97M(2)": [-15.1, -10.0, -6.4], "CCSD(T)": [-14.6, -9.5, -6.0]}}}}, "simulated_growth": {"about": "Simulated every 25 °C. Growth is the metal's atoms a nm² in the last cycle, and counts from 0.15. It's unlimited, as in chemical vapour deposition, if it's over 30 or if a dose of the precursor by itself still deposits over a quarter as much after 200 to 1,900 s of it, on the shared steps, which lack any traps or routes that this cycle's add. That deposit may then still be changing, by tenfold or more. What one reactant deposits otherwise is named at about that share, and etching is a net loss of the metal. Such rates assume an endless supply of gas. Self-limited growth needn't be saturated, since the cycle may clear the residues that stop a reactant by itself. A window is where growth is self-limited, the metal's share of the deposit is within 9 at.% of the film's, the precursor doesn't go on depositing with its residues, and no foreign solid is named. One is named only if it's favoured at the end of every dose (in unlimited growth, of the precursor's), among the elements and the incomplete set of compounds, nearly all binary, that were calculated. The face also has to hold over one atom a nm² of each of its foreign elements, even if only in whole ligands, so a solid may be favoured within a window too. Of several, the one that gains most for each of its atoms is named, though another may be more stable. All four functionals put every checked deposition from a halide, a carbonyl or RuO4 too far uphill, by about half of its enthalpy's mean size, so a lack of growth, or etching, may be false even where they agree.", "doubt": "As the precursor lands, a ligand already lets go of much of its hold on the metal, so its binding includes that, and its first barriers aren't those of the whole molecule. Whether a search finds such a form is partly chance, and can make similar precursors' binding differ by over 2 eV. The precursor's carbon has no sink in the model's main runs, so any that stays shuts the face, and limits the growth by assumption. A lack of deposition by the precursor alone, or a window's upper end, is therefore no sign that it's stable. In the other limit, if its carbon can also become graphite with no barrier, which may be too easy, the precursor alone first goes on depositing at 575 °C in rev-vdW-DF2. Only bare C atoms and chains become graphite, so any other fragments can jam the face, and delay that by over 100 K.", "rev-vdW-DF2": {"outcomes": {"50 to 650 °C": "no growth of MoSi2, with solid C favoured"}, "°C": [100, 150, 200, 250, 300, 350, 400], "Mo in a cycle": [0, 0, 0, 0, 0, 0.0067, 0], "Si in a cycle": [0, 0, 0, 0, 0, 0.013, 0], "Mo from the precursor alone, with no sink for its carbon": [0, 0, 0, 0, 0, 0.011, 0.015], "Mo from the precursor alone, if its residues can form solids, and its carbon graphite, with no barrier": [0, 0, 0, 0, 0, 0.012, 0.016], "still_changing_in_the_last_cycle": "350 °C", "C left in broken ligands by its first dose": [10, 12, 13, 13, 17, 23, 23], "at_400_°C_where_the_cycles_give_no_growth": {"left_on_each_nm2": {"Si*": 14, "cyclo[CCCHCHCH]*": 4.3, "CCHCHC*": 0.27, "C2*": 0.14}}}, "r²SCAN+rVV10": {"outcomes": {"50 to 650 °C": "no growth of MoSi2, with solid C favoured"}, "°C": [100, 150, 200, 250, 300, 350, 400], "Mo in a cycle": [0, 0, 0, 0, 0, 0, 0.0055], "Si in a cycle": [0, 0, 0, 0, 0, 0, 0.011], "Mo from the precursor alone, with no sink for its carbon": [0, 0, 0, 0, 0, 0, 0], "Mo from the precursor alone, if its residues can form solids, and its carbon graphite, with no barrier": [0, 0, 0, 0, 0, 0, 0], "still_changing_in_the_last_cycle": "425 to 450 °C", "C left in broken ligands by its first dose": [17, 17, 18, 25, 26, 27, 25], "at_400_°C_where_the_cycles_give_no_growth": {"left_on_each_nm2": {"Si*": 14, "cyclo[CCCHCHCH]*": 3.0, "Mo(cyclo[CCHCHCHCH])*": 1.9}, "most_limiting_step": "None was confirmed. Making Mo(cyclo[CCHCHCHCH])* → Mo* + cyclo[CCHCHCHCH]* ten times faster both ways raises the growth a few cycles later from 0.0054 to 0.044, the most of 9 tried that pile up no residue, but that gain fades. Over the last 20 of 200 more cycles the mean growth is 0.00022 with that haste, and 0.0032 without. No other step was followed so long."}}, "optB88-vdW": {"outcomes": {"50 to 650 °C": "no growth of MoSi2, with solid C favoured"}, "°C": [100, 150, 200, 250, 300, 350, 400], "Mo in a cycle": [0, 0, 0, 0, 0, 0.0079, 0], "Si in a cycle": [0, 0, 0, 0, 0, 0.016, 0], "Mo from the precursor alone, with no sink for its carbon": [0, 0, 0, 0, 0, 0.0093, 0.019], "Mo from the precursor alone, if its residues can form solids, and its carbon graphite, with no barrier": [0, 0, 0, 0, 0, 0.0096, 0.021], "still_changing_in_the_last_cycle": "125 and 350 to 375 °C", "C left in broken ligands by its first dose": [18, 22, 22, 22, 23, 23, 23], "at_400_°C_where_the_cycles_give_no_growth": {"left_on_each_nm2": {"Si*": 14, "cyclo[CCCHCHCH]*": 4.2, "CCHCHC*": 0.19, "C2*": 0.11}}}, "RPBE": {"outcomes": {"50 to 650 °C": "no growth of MoSi2, with solid C favoured"}, "°C": [100, 150, 200, 250, 300, 350, 400], "Mo in a cycle": [0, 0, 0, 0, 0, 0, 0], "Si in a cycle": [0, 0, 0, 0, 0, 0, 0], "Mo from the precursor alone, with no sink for its carbon": [0, 0, 0, 0, 0, 0, 0], "Mo from the precursor alone, if its residues can form solids, and its carbon graphite, with no barrier": [0, 0, 0, 0, 0, 0, 0], "still_changing_in_the_last_cycle": "475 °C", "C left in broken ligands by its first dose": [11, 12, 12, 12, 12, 11, 10], "at_400_°C_where_the_cycles_give_no_growth": {"left_on_each_nm2": {"Si*": 14, "C2*": 2.0, "CCHCHC*": 1.3, "Mo(cyclo[CCHCHCHCH])*": 0.97}, "most_limiting_step": "The face is still slowly filling with C, of which the doses remove less than they bring."}}, "rev-vdW-DF2, if every adsorbate crowds every other": {"50 to 650 °C": "no growth of MoSi2, with solid C favoured"}}, "one_simulated_cycle": {"about": "Cycle 100 of rev-vdW-DF2's simulation at 400 °C, on each nm². Only the largest amounts are given.", "doses": [{"dose": "MoH2Cp2", "gases_given_off_less_taken_up": {}, "left_after_its_purge": {"Si*": 14, "cyclo[CCCHCHCH]*": 4.3, "CCHCHC*": 0.27, "C2*": 0.14}, "change_in_solids": {}}, {"dose": "SiH3CH3", "gases_given_off_less_taken_up": {}, "left_after_its_purge": {"Si*": 14, "cyclo[CCCHCHCH]*": 4.3, "CCHCHC*": 0.27, "C2*": 0.14}, "change_in_solids": {}}]}, "simulated_window_up_to_400_°C": {"rev-vdW-DF2": "none", "r²SCAN+rVV10": "none", "optB88-vdW": "none", "RPBE": "none", "agreement": "No functional has one.", "rev-vdW-DF2, if every adsorbate crowds every other": "none"}}